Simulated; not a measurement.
{"formula": "Ba3CaSi2", "space_group": "Ibam", "property": "electric field gradients and quadrupole couplings", "method": {"name": "r²SCAN", "program": "dft", "known_error": "In our tests on 74 crystals, 83 quadrupole couplings of various elements lay typically 10% from the measured ones, and within 25% four times in five, though small ones can be far off."}, "notes": ["The gradients are for atoms at rest. Vzz is the tensor's principal value of largest size. A coupling is the size of eQVzz/h, for the isotope's tabulated quadrupole moment Q (Stone, IAEA, INDC(NDS)-0833, 2021). A site's number counts its element's sites in the structure's order."], "caution": "The crystal's structure or ground state is in some doubt; see the notes after the results.", "values": {"sites": {"Ba1": {"Vzz_1e21_V_per_m2": 12.0, "asymmetry": 0.43, "Vzz_axis": "along c (towards a neighbouring Ba)", "isotope": "137Ba", "quadrupole_coupling_size_MHz": 68.6, "highest_NQR_line_MHz": 35.4}, "Ba2": {"Vzz_1e21_V_per_m2": 8.57, "asymmetry": 0.39, "Vzz_axis": "at 51° to its shortest bond (to Si)", "isotope": "137Ba", "quadrupole_coupling_size_MHz": 48.9, "highest_NQR_line_MHz": 25.1}, "Ca": {"Vzz_1e21_V_per_m2": -0.61, "asymmetry": 0.41, "isotope": "43Ca", "quadrupole_coupling_size_MHz": 0.603, "highest_NQR_line_MHz": 0.127}, "Si": {"Vzz_1e21_V_per_m2": 0.8, "asymmetry": 0.44}}}, "structure": {"cell": {"a": 7.693, "b": 16.066, "c": 7.276}, "sites": [["Ba", "4a", 0, 0, 0.25], ["Ba", "8j", 0.204, 0.313, 0], ["Ca", "4b", 0.5, 0, 0.25], ["Si", "8j", 0.2225, 0.6131, 0]], "relaxed_in": "r²SCAN", "starting_structure": "a calculated one from the Alexandria database"}, "ground_state": {"method": "r²SCAN", "program": "dft", "energy_above_hull_meV_per_atom": 44, "magnetic_order": "none"}, "notes_on_the_results": {"notes": ["The remaining notes are on the crystal's structure and ground state.", "In r²SCAN, a gap as narrow as this crystal's is often half the real one, or less."]}, "run_times": {"this_property": ["r²SCAN single point with electric field gradients (12 atoms, 96 k-points): 13 s on 4 vCPUs (AMD EPYC)."]}}